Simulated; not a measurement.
{"formula": "NH4VO2(SO4)·3H2O", "space_group": "P2_1", "property": "Seebeck coefficient against doping and temperature", "of": {"carriers": "electrons"}, "method": {"name": "Boltzmann equation at a constant relaxation time, on r²SCAN's bands with spin–orbit coupling and without rVV10", "program": "The DFT code and BoltzTraP2 26.3.1", "known_error": "In our only tests with gaps over 1 eV in r²SCAN, on three oxides and TiCoSb, whose gaps reach 2.2 eV, it fell short of all 14 measured coefficients, typically by a third. Our checks add no k-points between the lines that a note describes, so a value can occasionally be off by several times what they show, above all where many bands cross near an edge, as in a supercell."}, "notes": ["Each mass is that of one parabolic band with as many electrons and the same conductivity or Seebeck coefficient.", "While one sign of carrier conducts, the coefficient depends on how the relaxation time changes with energy, and not on its length. The second set of values has scattering in proportion to the density of states, which in doped crystals missed measurements by more, nearly always falling short, and sometimes had the wrong sign.", "Doping only moves the Fermi level in the static crystal's bands, which is crude at 10²¹ per cm³. Phonon drag and polarons are left out, and whether the crystal can be so doped or so heated isn't calculated.", "The remaining notes are on the crystal's structure and ground state.", "In our tests on thirteen oxides of pentavalent V, the gap in r²SCAN was from 13% narrower than the measured one to 30% wider, and more often wider."], "caution": "Some of these results are doubtful; see the notes after them.", "values": {"net_doping_per_cm3": [1e+18, 1e+19, 1e+20, 1e+21], "seebeck_coefficient_microvolt_per_K": {"300 K": [-753, -555, -357, -160], "600 K": [-792, -594, -395, -192], "900 K": [-801, -603, -404, -200]}, "seebeck_coefficient_with_scattering_by_density_of_states_microvolt_per_K": {"300 K": [-743, -545, -348, -164], "600 K": [-800, -602, -403, -203], "900 K": [-810, -611, -412, -208]}, "seebeck_coefficient_by_axis_microvolt_per_K": {"best conducting": {"300 K": [-759, -561, -362, -165], "600 K": [-796, -598, -399, -195], "900 K": [-804, -605, -406, -202]}, "second": {"300 K": [-721, -522, -323, -119], "600 K": [-757, -558, -359, -156], "900 K": [-776, -578, -379, -176]}, "third": {"300 K": [-690, -491, -293, -94], "600 K": [-733, -535, -336, -132], "900 K": [-757, -558, -360, -157]}}, "conductivity_over_relaxation_time_1e18_per_ohm_m_s": {"300 K": [0.0051, 0.051, 0.51, 4.9], "600 K": [0.0045, 0.045, 0.45, 4.3], "900 K": [0.0038, 0.038, 0.38, 3.6]}, "conductivity_over_relaxation_time_by_axis_1e18_per_ohm_m_s": {"best conducting": {"300 K": [0.013, 0.13, 1.3, 13], "600 K": [0.012, 0.12, 1.2, 12], "900 K": [0.011, 0.11, 1.1, 10]}, "second": {"300 K": [0.0014, 0.014, 0.14, 1.2], "600 K": [0.00092, 0.0092, 0.091, 0.8], "900 K": [0.00068, 0.0068, 0.068, 0.6]}, "third": {"300 K": [0.00052, 0.0052, 0.05, 0.36], "600 K": [0.00028, 0.0028, 0.027, 0.22], "900 K": [0.00019, 0.0019, 0.018, 0.15]}}, "fermi_level_above_the_conduction_band_bottom_eV": {"300 K": [-0.17, -0.11, -0.05, 0.03], "600 K": [-0.38, -0.26, -0.14, -0.01], "900 K": [-0.6, -0.42, -0.24, -0.05]}, "conductivity_mass_in_electron_masses": {"300 K": [5.5, 5.5, 5.5, 5.7], "600 K": [6.3, 6.3, 6.3, 6.5], "900 K": [7.3, 7.3, 7.4, 7.7]}, "seebeck_mass_in_electron_masses": {"300 K": [7.5, 7.5, 7.4, 6.7], "600 K": [5.0, 5.0, 5.0, 4.5], "900 K": [3.6, 3.6, 3.6, 3.2]}, "highest_power_factor_over_relaxation_time_1e10_W_per_m_K2_s": {"300 K": 13, "600 K": 16, "900 K": 14}, "doping_at_that_power_factor_per_cm3": {"300 K": 9e+20, "600 K": 1e+21, "900 K": 1e+21}, "seebeck_coefficient_at_that_power_factor_microvolt_per_K": {"300 K": -173, "600 K": -192, "900 K": -200}, "gap_of_these_bands_eV": 3.3}, "structure": {"cell": {"a": 6.178, "b": 9.669, "c": 6.612, "beta": 108.3}, "sites": [["N", "2a", 0.1908, 0.0016, 0.1738], ["H", "2a", 0.0385, 0.1192, 0.6603], ["H", "2a", 0.0696, 0.0027, 0.2502], ["H", "2a", 0.1151, 0.0212, 0.0144], ["H", "2a", 0.1827, 0.6218, 0.2595], ["H", "2a", 0.275, 0.5682, 0.6922], ["H", "2a", 0.267, 0.9056, 0.1914], ["H", "2a", 0.3123, 0.435, 0.8247], ["H", "2a", 0.3086, 0.0774, 0.2343], ["H", "2a", 0.382, 0.6977, 0.0668], ["H", "2a", 0.4698, 0.2083, 0.6978], ["V", "2a", 0.1179, 0.35, 0.3844], ["S", "2a", 0.4213, 0.8591, 0.7274], ["O", "2a", 0.0389, 0.2911, 0.146], ["O", "2a", 0.0564, 0.5627, 0.2754], ["O", "2a", 0.1862, 0.2114, 0.5369], ["O", "2a", 0.1831, 0.8819, 0.5794], ["O", "2a", 0.2119, 0.4754, 0.6931], ["O", "2a", 0.3737, 0.7213, 0.2069], ["O", "2a", 0.4342, 0.4029, 0.407], ["O", "2a", 0.4539, 0.7116, 0.7806], ["O", "2a", 0.4668, 0.9459, 0.9149]], "relaxed_in": "r²SCAN+rVV10", "starting_structure": "a calculated one from the Materials Project"}, "ground_state": {"method": "r²SCAN+rVV10", "program": "dft", "energy_above_hull_meV_per_atom": 10, "magnetic_order": "none"}, "notes_on_the_results": {"notes": ["The electrons are so heavy that they may hop rather than move in bands, which the calculation assumes.", "The bands have a gap of 3.30 eV, against a gap of 3.30 eV without spin–orbit coupling.", "Within 0.3 eV of their bottom, the conduction bands have minima at the zone-boundary point k = (0.5, 0, 0) (one valley) and at the zone-boundary point k = (0.5, 0.5, 0) (one valley, 0.02 eV higher). Here k is in the reciprocal axes of the conventional cell. Valleys with a barrier of under 15 meV between them count as one. Where two bands cross, the interpolation can make the crossing look like a valley.", "The sums count the calculated bands' states within 1.2 eV of the band edges, with BoltzTraP2's limit on the Fermi function's argument (fd._FD_XMAX) set to 60. For the second set, our script finds the mean squared velocity at each energy in bins of 0.005 meV, on up to eight randomly shifted k-meshes.", "BoltzTraP2 interpolated the bands from 504 k-points that symmetry leaves distinct, and misses further points near the edges by about 1 meV. The crystal's lattice planes lie up to 9.7 Å apart, so each k-point near a band edge was put on a line of 16 across the zone, at right angles to those planes. As a check, the sums were repeated with lines of half as many, and with a Fourier series that is smoother from one line to the next, each time with other random shifts. That changes the given tables of Seebeck coefficients and conductivities by 5% or less, with a coefficient's size taken as at least 86 μV/K and at most 500.", "The values without an axis are for grains of all orientations side by side. In so low a symmetry the axes are the conductivity's principal ones, which are found anew at each doping and temperature. It can conduct under 5% as well along the third as it does at best, so the coefficient there is of little use.", "The highest power factor is sought among the dopings of 10¹⁷ to 10²¹ per cm³ that give the coefficient the carriers' own sign, and leave the Fermi level within 0.5 eV of the gap. At 600 and 900 K it is still rising at one of those limits."]}, "run_times": {"this_property": ["r²SCAN single point (44 atoms, 24 k-points): 18 s on 4 vCPUs (AMD EPYC).", "r²SCAN single point (44 atoms, 100 k-points): 43 s on 16 vCPUs (Intel Xeon).", "r²SCAN single point with band energies, 3 runs (44 atoms, 24 k-points): from 14 s (bands at 20 k-points) to 28 s (bands at 88 k-points) on 16 vCPUs (AMD EPYC), summing to 57 s.", "r²SCAN+SOC single point with band energies, 2 runs (44 atoms, 24 k-points): 83 s (bands at 39 k-points) and 2.1 min (bands at 125 k-points) on 16 vCPUs (Intel Xeon).", "r²SCAN+SOC single point with band energies, 2 runs (44 atoms, 24 k-points, bands at 193 k-points): 3.4 to 6.2 min each on 16 vCPUs (Intel Xeon).", "BoltzTraP2, band interpolation and Boltzmann transport, 3 runs (44 atoms, 38 bands): from 32 s (280 irreducible k-points) to 38 s (504 irreducible k-points) on 4 vCPUs (AMD EPYC), summing to 1.7 min.", "BoltzTraP2, band interpolation and search for valleys (44 atoms, 38 bands, 124 irreducible k-points): 2 s on 4 vCPUs (AMD EPYC).", "Together these used 4.1 vCPU-hours."]}}